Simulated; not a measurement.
{"formula": "DyYCu2O2Se2", "space_group": "P4mm", "property": "refractive index and optical absorption", "method": {"name": "r²SCAN by independent particles, moved to HSE06's gap, without excitons, local fields, phonons or spin–orbit coupling", "program": "our DFT code", "known_error": "We have no test with 4f electrons held in the core, and in our tests on 54 other crystals with direct gaps over 1.2 eV, it missed the refractive index measured below the gap by 3% on average."}, "notes": ["The 4f electrons of Dy are held in the core, so every transition from or to them is missing, and the real crystal can absorb light below these onsets.", "The onsets share the error of HSE06's gap. In our tests on 80 compounds of Cu or Ag, HSE06 missed the measured gap by 0.35 eV on average, and was usually too narrow.", "The remaining notes are on the crystal's structure and ground state.", "Dy is calculated as trivalent, with its 4f electrons held in the core, so their moment and levels are left out. Its PAW file is pslibrary's, regenerated with an added f projector that was set by agreement with VASP.", "r²SCAN puts Cu's and Ag's filled d levels too high, so such a compound's gap is typically 0.6 to 1.1 eV too narrow, and can close."], "values": {"refractive_index_at_long_wavelengths": 2.58, "electronic_permittivity": 6.67, "refractive_index_at_589_nm": 2.76, "refractive_index_at_589_nm_by_polarisation": {"across c": 2.81, "along c": 2.67}, "birefringence_at_long_wavelengths": 0.086, "birefringence_at_589_nm": 0.141, "abbe_number": null, "onset_of_direct_absorption_at_1_per_μm_eV": 2.46, "onset_above_band_gap_eV": 0.05, "onset_of_direct_absorption_at_10_per_μm_eV": 3.48, "direct_absorption_at_589_nm_per_μm": 0, "efficiency_of_an_ideal_solar_cell_0.5_μm_thick_by_direct_absorption_percent": 12.4}, "structure": {"cell": {"a": 3.866, "c": 8.733}, "sites": [["Dy", "1a", 0, 0, 0], ["Y", "1b", 0.5, 0.5, 0.2561], ["Cu", "2c", 0.5, 0, 0.6291], ["O", "2c", 0.5, 0, 0.1279], ["Se", "1a", 0, 0, 0.4467], ["Se", "1b", 0.5, 0.5, 0.8105]], "relaxed_in": "r²SCAN", "starting_structure": "a calculated one from the Open Quantum Materials Database"}, "ground_state": {"method": "r²SCAN", "program": "our DFT code", "energy_above_hull_meV_per_atom": 12, "magnetic_order_without_4f_moments": "none"}, "notes_on_the_results": {"notes": ["Every transition is moved up by 0.67 eV, which makes the least direct gap 2.42 eV, as in HSE06. That is also its band gap.", "The transition across r²SCAN's least direct gap, at Γ, is allowed: its Kane energy 2|p|²/m is 2.57 eV, as a mean over polarisations (3.9 across c and 0.00 along c). That is summed over the 2 transitions within about 0.03 eV of the lowest.", "Some polarisation reaches 1 per μm at 2.44 eV, and at 3.16 eV all of them do, a spread of 0.72 eV. By axis, it is first reached at 2.44 eV across c and 3.16 eV along c.", "Up to 9 eV, the mean ε₂, smoothed by 0.1 eV, has peaks of 8.6 at 4.8 eV, 7.7 at 5.7 eV and 12 at 7.0 eV.", "The mean index rises by 0.1933 from 656 to 486 nm, for an Abbe number of 9.1, which doesn't count, since the crystal absorbs at or near those wavelengths.", "Sunlight (AM1.5G) offers 7.3 mA/cm² above the band gap of 2.42 eV, of which a film 500 nm thick on a mirror, with no reflection at its front, absorbs 6.4. With only the radiative loss of a perfect absorber with that gap, a film's efficiency would be 12.4%."]}, "run_times": {"this_property": ["Our DFT code, HSE06 single point with band energies (8 atoms, 72 k-points, bands at 2 k-points): 36 s on 16 vCPUs (Intel Xeon).", "Our DFT code, r²SCAN single point with independent-particle optics (8 atoms, 128 k-points, 90 bands, k·p interpolation between the k-points): 75 s on 4 vCPUs (Intel Xeon).", "Our DFT code, r²SCAN single point with independent-particle optics (8 atoms, 128 k-points, 1 k-point for the optics, 23 empty bands): 27 s on 4 vCPUs (Intel Xeon).", "Together these used 16 vCPU-minutes."]}}